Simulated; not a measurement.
{"formula": "YRhSi2", "space_group": "Cmcm", "property": "Bader charges", "method": {"name": "r²SCAN, with Bader's analysis of the density", "program": "our DFT code", "known_error": "In our tests on over 100 crystals, our DFT code's and VASP's mean charges of an element differed by 0.01 e in the median, and by about 0.3 e at most, in perchlorates, where our DFT code's match a calculation with all the electrons."}, "notes": ["Sites are numbered by element in the order of the structure's list, and are given only where an element's atoms differ by 0.05 e or more.", "A Bader charge is not an oxidation state: in a salt it's usually smaller, and in an alloy it also counts how the atoms share the space.", "Our own script averages the atoms' charges, and gives any maximum of the density on a bond between two like atoms of a non-metal or metalloid to those atoms.", "Electrons between the atoms, as in an electride, count as an atom's unless the density has a maximum there."], "structure": {"cell": {"a": 4.12, "b": 16.656, "c": 4.119}, "sites": [["Y", "4c", 0, 0.105, 0.25], ["Rh", "4c", 0, 0.3227, 0.25], ["Si", "4c", 0, 0.462, 0.25], ["Si", "4c", 0, 0.7495, 0.25]], "relaxed_in": "r²SCAN", "starting_structure": "a calculated one from the Alexandria database"}, "values": {"mean_charges_e": {"Y": 1.74, "Rh": -1.73, "Si": 0.0}, "charges_of_unlike_sites_e": {"Si1": -0.6, "Si2": 0.59}, "mean_basin_volumes_Å3": {"Y": 15.2, "Rh": 21.6, "Si": 16.9}}, "ground_state": {"method": "r²SCAN", "program": "our DFT code", "energy_above_hull_meV_per_atom": 30, "magnetic_order": "none"}, "run_times": {"this_property": ["Our DFT code, r²SCAN single point with Bader charges (8 atoms, 576 k-points): 23 s on 4 vCPUs (AMD EPYC)."]}}